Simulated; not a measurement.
{"formula": "Mg3Bi2", "space_group": "P-3m1", "property": "surface energy and band edges", "of": {"face": "(0 0 0 1)", "termination": "Mg, with Bi at 1.09 Å beneath it as cut"}, "method": {"name": "r²SCAN+rVV10 on a slab, with HSE06 for the band edges that are marked so", "program": "dft", "known_error": "In our tests on ten faces, ionisation energies were on average 0.4 eV off in HSE06 and 0.8 in r²SCAN, and up to 1.1 and 1.7 too low (MgO), and seven faces' affinities 0.3 and 0.4 eV off on average, and up to 0.9 and 1.2; the surface energy is untested."}, "notes": ["The cut breaks 16.0 Mg–Mg (3.29 Å) and 10.7 Mg–Bi (2.99 Å) bonds per nm², for the two new faces together.", "The Mg–Mg pairs were taken for bonds by their distances alone. Here those atoms are at most weakly bonded to each other, so those pairs are better read as contacts.", "The slab is bare and stoichiometric. A learned potential (PET-OMat) chose its cut and starting positions, from which r²SCAN+rVV10 relaxed it, with its middle held. A reconstruction may have been missed.", "The remaining notes are on the crystal's structure and ground state.", "Without spin–orbit coupling, the gap in r²SCAN+rVV10 of a compound of Pb, Bi or Po can be far wider than the real one, as it is in PbTe and Bi₂Te₃.", "With spin–orbit coupling a gap in r²SCAN+rVV10 is usually too narrow, so it needn't be nearer the real one than the gap without."], "caution": "Some of these results are doubtful; see the notes after them.", "values": {"surface_energy_J_per_m2": 0.67, "ionisation_energy_eV": 3.45, "electron_affinity_eV": 3.19, "ionisation_energy_hse06_eV": 3.46, "electron_affinity_hse06_eV": 3.22, "gap_at_face_eV": 0.26, "tensile_surface_stress_averaged_over_directions_N_per_m": 0.1, "outer_atoms_move_out_from_slab_middle_A": {"Mg": -0.23}}, "structure": {"cell": {"a": 4.647, "c": 7.373}, "sites": [["Mg", "1a", 0, 0, 0], ["Mg", "2d", "1/3", "2/3", 0.3711], ["Bi", "2d", "1/3", "2/3", 0.7773]], "relaxed_in": "r²SCAN+rVV10", "starting_structure": "a calculated one from the Materials Project", "slab": {"atoms": 15, "thickness_A": 22.1, "surface_cell": {"a": 4.65, "b": 4.65, "gamma": 120.0}}}, "ground_state": {"method": "r²SCAN+rVV10", "program": "dft", "energy_above_hull_meV_per_atom": 0, "magnetic_order": "none"}, "notes_on_the_results": {"notes": ["The values leave out spin–orbit coupling, which takes the crystal's gap from 0.26 to 0.00 eV, and can move both band edges. If it inverts the bands, the real face may have states that cross the gap.", "Another cut of this face gives 0.45 J/m²."]}, "run_times": {"this_property": ["The learned potential PET-OMat, first guess at the structure, which DFT may not use (5 atoms): 8 s on 4 vCPUs (Intel Xeon).", "The learned potential PET-OMat, screening and relaxations of candidate slabs, 3 runs (at most 128 atoms): from 29 s (1 face) to 2.6 min (12 faces) on 16 vCPUs, summing to 4.4 min.", "r²SCAN+rVV10 relaxation in a fixed cell, 7 runs (cell with vacuum): from 7 s (15 atoms, 25 k-points, 2 steps) to 33 s (30 atoms, 15 k-points, 5 steps) on 16 vCPUs (AMD EPYC), summing to 2.2 min.", "r²SCAN+rVV10 relaxation in a fixed cell (10 atoms, 25 k-points, cell with vacuum, 3 steps): 11 s on 4 vCPUs (AMD EPYC).", "r²SCAN+rVV10 single point, 7 runs: from 8 s (10 atoms, 140 k-points) to 24 s (30 atoms, 28 k-points, cell with vacuum) on 16 vCPUs (AMD EPYC), summing to 2.0 min.", "r²SCAN+rVV10 single point, 9 runs: from 5 s (5 atoms, 245 k-points) to 22 s (20 atoms, 8 k-points, cell with vacuum) on 4 vCPUs (AMD EPYC), summing to 2.0 min.", "r²SCAN+rVV10 single point with band energies, 4 runs (cell with vacuum): from 9 s (15 atoms, 49 k-points, bands at 12 k-points) to 42 s (30 atoms, 28 k-points, bands at 29 k-points) on 16 vCPUs (AMD EPYC), summing to 2.1 min.", "r²SCAN+rVV10 single point with band energies, 2 runs (5 atoms, bands at 1 k-point): 6 s (144 k-points) and 6 s (196 k-points) on 4 vCPUs (AMD EPYC).", "HSE06 single point with band energies, 4 runs (5 atoms, 144 k-points): from 14 s (bands at 2 k-points) to 20 s (bands at 4 k-points) on 16 vCPUs (AMD EPYC), summing to 69 s.", "HSE06 single point, 4 runs (cell with vacuum): from 34 s (10 atoms, 16 k-points) to 9.7 min (20 atoms, 8 k-points) on 16 vCPUs (AMD EPYC), summing to 25 min.", "Together these used 9.9 vCPU-hours.", "These runs were for 4 cuts of its faces together."]}}